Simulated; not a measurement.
{"formula": "Tl2PuSnS4", "space_group": "P2/m", "property": "electric field gradients and quadrupole couplings", "method": {"name": "r²SCAN+rVV10", "program": "dft", "known_error": "In our tests on 74 crystals, none a known magnet or with a U, 83 quadrupole couplings lay typically 10% from the measured ones, but small ones can be far off, and in four salts with nearly degenerate d orbitals Fe's Mössbauer splittings were mostly 1.6 to 3 times too large."}, "notes": ["The gradients are for atoms at rest. Vzz is the tensor's principal value of largest size. A coupling is the size of eQVzz/h, for the isotope's tabulated quadrupole moment Q (Stone, IAEA, INDC(NDS)-0833, 2021). A site's number counts its element's sites in the structure's order.", "Spin–orbit coupling is left out, which can move the gradients at and beside Tl, Pu and Sn. In our tests it moved some heavy elements' by next to nothing, and Bi's in Bi₂Se₃ by over half.", "We haven't compared a gradient at Tl1 and Tl2 with measurement, so the known error doesn't cover it.", "The gradients are those of the magnetic state, whose order, uneven filling of the orbitals or slight distortion can give a site a gradient or an asymmetry that the structure's symmetry forbids. Where it makes a site's atoms differ, the largest is given. An NQR line leaves out the hyperfine field of that order, which would split it.", "The remaining notes are on the crystal's structure and ground state.", "A partly filled 5f shell has several states in r²SCAN, and a calculation can end in one that is up to 0.1 eV per atom above the lowest, with another gap and another ranking of the magnetic orders.", "r²SCAN puts the filled 5f levels of plutonium too high and the empty ones too low, which can close a gap.", "r²SCAN+rVV10 can give a metal moments that are too large, or that the real one lacks, and can choose the wrong order."], "caution": "Some of these results are doubtful; see the notes after them.", "values": {"sites": {"Tl1": {"Vzz_1e21_V_per_m2": -7.83, "asymmetry": 0.31}, "Tl2": {"Vzz_1e21_V_per_m2": -5.46, "asymmetry": 0.41}, "Pu": {"Vzz_1e21_V_per_m2": null}, "Sn": {"Vzz_1e21_V_per_m2": -1.22, "asymmetry": 0.69}, "S1": {"Vzz_1e21_V_per_m2": 3.65, "asymmetry": 0.89, "Vzz_axis": "towards a neighbouring Sn", "isotope": "33S", "quadrupole_coupling_size_MHz": 6.13, "highest_NQR_line_MHz": 3.44}, "S2": {"Vzz_1e21_V_per_m2": -5.09, "asymmetry": 0.04, "Vzz_axis": "at 14° to its shortest bond (to Pu)", "isotope": "33S", "quadrupole_coupling_size_MHz": 8.54, "highest_NQR_line_MHz": 4.27}}}, "structure": {"cell": {"a": 7.138, "b": 4.053, "c": 7.618, "beta": 107.59}, "sites": [["Tl", "1a", 0, 0, 0], ["Tl", "1e", 0.5, 0.5, 0], ["Pu", "1f", 0, 0.5, 0.5], ["Sn", "1g", 0.5, 0, 0.5], ["S", "2m", 0.2264, 0, 0.6998], ["S", "2n", 0.2523, 0.5, 0.2978]], "relaxed_in": "r²SCAN+rVV10", "starting_structure": "a calculated one from the Alexandria database"}, "ground_state": {"method": "r²SCAN+rVV10", "program": "dft", "energy_above_hull_meV_per_atom": 44, "magnetic_order": "antiferromagnetic"}, "notes_on_the_results": {"notes": ["In 10²¹ V/m², Vzz comes out as +19.6 (asymmetry 0.20) at Pu. That isn't given as a value, since the f shell may be partly filled, and this calculation can't be relied on for which of its orbitals are filled.", "By Löwdin's projections, S1's p orbital along the axis of Vzz holds 1.47 electrons, and the two across it 1.54 each on average; S2's p orbital along the axis of Vzz holds 1.59 electrons, and the two across it 1.48 each on average. These counts move charge from anions to cations, so they compare only between sites with like neighbours, and to about 0.03 electron. In our tests an imbalance of under 0.2 electron followed the gradient poorly.", "At Tl1, Tl2 and Sn, a coarser mesh of k-points may change the gradient by up to a quarter, or by 0.04 × 10²¹ V/m² where it is small.", "Where the asymmetry is near 1, Vzz's sign and axis say little.", "The remaining notes are on the crystal's structure and ground state.", "The ground state's moments on plutonium are the spins alone, without the orbital moments that spin–orbit coupling brings. The real moments on plutonium, and their order, may be quite different, or they may vanish.", "Against the structure on which the magnetic orders were first compared, the lowest one's relaxation strains the crystal by up to 1.7% and shifts atoms by up to 0.06 Å.", "Spin–orbit coupling takes the ground state's density of states at the Fermi level from 0.23 to 0.28 per eV per atom."]}, "run_times": {"this_property": ["r²SCAN+rVV10 single point with electric field gradients, 2 runs (16 atoms, spin-polarised): 1.9 min (216 k-points) and 3.0 min (448 k-points) on 16 vCPUs (Intel Xeon).", "r²SCAN+rVV10 single point (16 atoms, 320 k-points, spin-polarised): 2.5 min on 16 vCPUs (Intel Xeon).", "Together these used 2.0 vCPU-hours."]}}